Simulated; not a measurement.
{"formula": "ZnBeSe2", "space_group": "Pmc2_1", "property": "large polarons", "method": {"name": "r²SCAN, by Fröhlich's model and Feynman's solution of it, from the band masses, the Born charges and the vibrations at Γ", "program": "dft", "known_error": "In our tests on six simple semiconductors and halides, the electrons' coupling lay within 20% of the value that follows from measurements in five (listed by Devreese, arXiv:cond-mat/0004497) and was half of it in CuCl (whose measured phonon we took from memory), and holes, edges of d or f bands and compounds of Pb, Bi or Po weren't tested."}, "notes": ["Spin–orbit coupling is left out. Where an edge is made of the levels of Se, other than s levels, it can change that carrier's mass severalfold, and the other values change with the mass.", "Masses are in electron masses, at the polar phonons' energy from each band edge, and α is the Fröhlich coupling. The model leaves out short-range forces, which can trap a carrier whatever its α.", "Here k is in the reciprocal vectors of the cell that is given.", "The remaining notes are on the crystal's structure and ground state.", "The gap in r²SCAN is typically 20 to 30% too narrow, by our tests."], "caution": "Some of these results are doubtful; see the notes after them.", "values": {"electron_frohlich_coupling": null, "electron_polaron_binding_meV": null, "electron_polaron_mass_m_e": null, "hole_frohlich_coupling": 0.768, "hole_polaron_binding_meV": 32, "hole_polaron_mass_m_e": 0.69, "mean_longitudinal_polar_phonon_meV": 42}, "structure": {"cell": {"a": 3.802, "b": 6.64, "c": 6.288}, "sites": [["Zn", "2a", 0, 0.171, 0], ["Be", "2b", 0.5, 0.3395, 0.4964], ["Se", "2a", 0, 0.1822, 0.3883], ["Se", "2b", 0.5, 0.3525, 0.8543]], "relaxed_in": "r²SCAN", "starting_structure": "a calculated one from the Alexandria database"}, "ground_state": {"method": "r²SCAN", "program": "dft", "energy_above_hull_meV_per_atom": 23, "magnetic_order": "none"}, "notes_on_the_results": {"notes": ["ε∞ is 5.94 and ε₀ is 8.50, and 1/ε∞ − 1/ε₀, as a mean over directions, is 0.0505. The longitudinal polar modes that screen most lie between 21 and 67 meV. One mean stands for them only roughly.", "Electrons, at Γ: the conductivity mass is 0.20, and α uses ⟨√m⟩² = 0.20. Summed over the polar modes, α is 0.42, and with a mean phonon of 42 meV the length √(ħ/2mω) is 21.5 Å. The polaron is bound by 17.5 meV, and its mass is 0.22. None of these numbers for the electrons counts as a value, since in r²SCAN another valley at a point near k = (0.5, 0.5, 0.36), or a flat stretch of the band, lies within 0.05 eV of their edge, and the model leaves that out.", "Holes, at Γ: the conductivity mass is 0.57, and α uses ⟨√m⟩² = 0.67. Summed over the polar modes, α is 0.77, and with a mean phonon of 41 meV the length √(ħ/2mω) is 11.7 Å. The polaron is bound by 32.1 meV, and its mass is 0.69. With the band's anisotropy, the coupling adds to the polaron's mass, to first order, as α = 1.05 would in a round band. By direction and band, the masses run from about 0.18 to 1.4 or more, so one mass stands for them only roughly.", "Each band within 0.12 eV of an edge is calculated out to 0.4 Å⁻¹ from it, and interpolated smoothly between the calculated directions. The conductivity mass is from the carriers' mean squared speed in those bands, by Boltzmann's weights. Their kT is set to two fifths of the phonons' energy, so that a parabolic band's current would be carried at that energy.", "For the coupling and the range of masses, a band is taken as a parabola in each direction, which understates α and the polaron's mass where it flattens further out. Where it doesn't reach the phonons' energy, the parabola is fitted where it comes nearest to that, and is rough. In the coupling, a split-off band counts by its Boltzmann factor at 300 K, or is left out if it's over 0.04 eV away and flat in some direction. A polaron's mass is the conductivity mass times the factor that Feynman's whole solution gives for the ellipsoid that best fits its band."]}, "run_times": {"this_property": ["r²SCAN DFPT Γ-point phonons, permittivity and Born charges with their ground state (8 atoms, 90 k-points, further k-points of its own for the field's response): 38 s on 16 vCPUs (Intel Xeon).", "r²SCAN single point with band energies, 4 runs (8 atoms, 54 k-points): from 6 s to 10 s (both of those: bands at 11 k-points) on 4 vCPUs, summing to 35 s.", "Together these used 12 vCPU-minutes."]}}